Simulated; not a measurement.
{"subject": "Diffusion of Nb's own atoms along the Σ9 (114)[1-10] symmetric tilt boundary of Nb (bcc)", "series": ["Solutes and the host's own atoms diffusing along the Σ9 (114)[1-10] symmetric tilt boundary of Nb (bcc), in which the moving element changes", "Diffusion of the host's own atoms along grain boundaries of Nb (bcc), in which the boundary changes", "Diffusion of the host's own atoms along the Σ9 (114)[1-10] symmetric tilt boundary of metals, in which the host changes"], "method": "Plane-wave PAW r²SCAN, at a cutoff of 330 eV, with no spin–orbit coupling, zero-point energy, tunnelling or entropy. The periodic cell has 128 sites and one defect, 9.3 Å from its images. Its size is fixed, as are the atoms at its second boundary, 12.5 Å away. The perfect crystal's cell has 128 sites, and meshes that are about as dense. A learned potential proposed the defect's forms and the hops between them, some of several atoms at once, within about 4.5 Å of the boundary. An optimiser of ours then relaxed on r²SCAN's forces the forms that might be lowest, and the forms and saddles of the lowest routes, aiming at 0.03 eV/Å, on 4 k-points and with a Gaussian smearing of 0.25 eV. Those runs had no spin. Hops in which atoms pass from site to site in a ring round the cell were left out. Each relaxed hop was traced from end to end, in steps that move no atom by more than about 1 Å, so a short one may have no points but its ends and its top. No frequencies were calculated. Each energy is a single point on 26 k-points, with a search for lower electronic states, extrapolated from a smearing of 0.15 eV. There the program solves a few k-points and interpolates to the rest, and the search's trials take a coarser mesh. The other methods are such single points on r²SCAN's deciding structures, on 26 k-points, scaled to their own volume of Nb: PBEsol (300 eV, lengths × 0.99) and RPBE (300 eV, lengths × 1.0079). Lengths, charges and moments are r²SCAN's. A route is a chain of hops that carries the defect on without end, at least partly along the named direction, and its migration barrier is its highest point over that defect's lowest form. An activation energy adds the cost of forming that defect, with the host's atoms taken from or given to the perfect crystal.", "known_errors": "In random cases without a gap, a second search, twice as hard and on another potential, changed the easiest direction's value by 0.03 eV on average (2% of the mean value), and by over 0.1 eV in 4 of 32, and the other direction's by 0.02 eV on average (1% of the mean value), and by over 0.1 eV in 3 of 32. In tests, mostly of metals' grain boundaries, a new search in a cell of about twice the area changed the easiest direction's value by 0.15 eV on average (8% of the mean value), and by over 0.1 eV in 7 of 12, and the other direction's by 0.13 eV on average (6% of the mean value), and by over 0.1 eV in 3 of 11. One ordered boundary or interface at 0 K isn't a real one, which is more disordered and has many routes.", "lab_check": "This sort missed its lab check, of activation energies in metals. Differences between guests in one metal were off by 0.41 eV, or 148% of their measured size. Differences between metals' self-diffusion were off by 0.50 eV, or 54% of their measured size. Most guests' measurements are of the triple product, which includes segregation, and were compared with the route's top over the guest in the perfect crystal. The median of three of our higher-energy boundaries stood for a polycrystal. Each was taken in its easiest direction, though a real polycrystal needs the harder ones too.", "clean_boundary": {"method": "r²SCAN", "crystal": "bcc", "sigma": 9, "disorientation_deg": 38.94, "energy_J_m2": 1.199, "excess_volume_A": 0.09, "work_of_separation_J_m2": 3.89, "roomiest_hole_radius_A": 2.0, "roomiest_hole_radius_in_the_bulk_A": 1.85, "repeat_in_coincidence_cells": 2, "found_by": "A search of 1,932 trials on interatomic potentials, ranked by the learned PET-MAD, varied the grains' slide, the boundary's number of atoms and its repeat, at the crystal's composition. r²SCAN relaxed the lowest candidates, and this is the lowest of those that ended soundly, or the simplest that ties with it. Another form lies within 3% of its energy."}, "doubts": ["Some of these results are doubtful; see the notes after them."], "in_the_perfect_crystal": [{"defect": "the Nb vacancy", "searched": {"PET-MAD": {"starts": 5, "forms": 1, "paths": 2}, "r²SCAN": {"forms": 1, "paths": 1}}, "forms": [{"form": "A", "emptiest_Nb_site_before_it_was_emptied": {"neighbours_A": {"Nb": [2.86, 2.86, 2.86, 2.86, 2.86, 2.86, 2.86, 2.86, 3.3, 3.3, 3.3, 3.3, 3.3, 3.3]}, "next_atom_beyond_those_A": 4.67, "Voronoi_volume_A3": 18.0}, "nearest_atom_to_that_site_now_A": 2.72, "over_the_lowest_form_eV": {"r²SCAN": 0.0}}], "formation_energy_eV": {"r²SCAN": 2.8, "PBEsol": 2.87, "RPBE": 2.64}, "main_hops": [{"hop": 1, "between_forms": ["A", "A"], "atoms_that_move_A": [["Nb", 2.6]], "Nb_at_the_top": {"neighbours_A": {"Nb": [2.83, 2.83, 2.83, 2.83, 2.83, 2.83]}, "next_atom_beyond_those_A": 3.49, "Voronoi_volume_A3": 22.1, "Bader_charge_e": 0.1}}], "lowest_route_in_any_direction": {"hops_in_a_repeat": 1, "repeat_A": 2.86, "highest_hop": 1}}, {"defect": "the Nb interstitial", "searched": {"PET-MAD": {"starts": 35, "forms": 2, "paths": 166}, "r²SCAN": {"forms": 1, "paths": 4, "further_tops_looked_at": 3}}, "forms": [{"form": "A", "Nb_atom_farthest_off_a_site": {"neighbours_A": {"Nb": [2.44, 2.44, 2.77, 2.77, 2.78, 2.82, 2.83, 2.83]}, "next_atom_beyond_those_A": 3.57, "Voronoi_volume_A3": 16.4, "from_the_nearest_Nb_site_A": 1.34, "Bader_charge_e": -0.37}, "host_atoms_well_off_their_sites": 3, "over_the_lowest_form_eV": {"r²SCAN": 0.0}}], "formation_energy_eV": {"r²SCAN": 3.86, "PBEsol": 4.25, "RPBE": 3.93}, "main_hops": [{"hop": 1, "between_forms": ["A", "A"], "atoms_that_move_A": [["Nb", 2.38], ["Nb", 1.29], ["Nb", 1.03], ["Nb", 0.93], ["Nb", 0.91]], "Nb_at_the_top": {"neighbours_A": {"Nb": [2.35, 2.47, 2.57, 2.63, 2.83, 2.92, 2.97]}, "next_atom_beyond_those_A": 3.17, "Voronoi_volume_A3": 16.2, "Bader_charge_e": -0.41}, "top_over_its_two_ends_eV": {"r²SCAN": [0.22, 0.22]}, "top_over_the_lowest_form_eV": {"r²SCAN": 0.22}}], "lowest_route_in_any_direction": {"hops_in_a_repeat": 2, "repeat_A": 2.73, "highest_hop": 1, "migration_barrier_eV": {"r²SCAN": 0.22, "PBEsol": 0.21, "RPBE": 0.23}}}], "at_the_boundary": [{"defect": "the Nb vacancy", "searched": {"PET-MAD": {"starts": 33, "forms": 8, "paths": 132}, "r²SCAN": {"forms": 9, "paths": 4, "further_tops_looked_at": 24}}, "forms": [{"form": "A", "emptiest_Nb_site_before_it_was_emptied": {"height_A": 0.93, "neighbours_A": {"Nb": [2.48, 2.6, 2.81, 2.82, 2.83, 2.84, 3.07, 3.14]}, "next_atom_beyond_those_A": 3.29, "Voronoi_volume_A3": 17.7}, "nearest_atom_to_that_site_now_A": 1.68, "over_the_lowest_form_eV": {"r²SCAN": 0.0}}, {"form": "B", "emptiest_Nb_site_before_it_was_emptied": {"height_A": 0.03, "neighbours_A": {"Nb": [2.48, 2.54]}, "next_atom_beyond_those_A": 2.81, "Voronoi_volume_A3": 17.7}, "nearest_atom_to_that_site_now_A": 2.01, "over_the_lowest_form_eV": {"r²SCAN": 0.05}}, {"form": "C", "emptiest_Nb_site_before_it_was_emptied": {"height_A": 1.53, "neighbours_A": {"Nb": [2.48, 2.68, 2.86, 3.0, 3.05, 3.06, 3.07, 3.07, 3.25, 3.28, 3.32, 3.33]}, "next_atom_beyond_those_A": 3.66, "Voronoi_volume_A3": 18.9}, "nearest_atom_to_that_site_now_A": 1.44, "host_atoms_well_off_their_sites": 2, "over_the_lowest_form_eV": {"r²SCAN": 0.44}}, {"form": "D", "emptiest_Nb_site_before_it_was_emptied": {"height_A": 0.93, "neighbours_A": {"Nb": [2.48, 2.6, 2.81, 2.82, 2.83, 2.84, 3.07, 3.14]}, "next_atom_beyond_those_A": 3.29, "Voronoi_volume_A3": 17.7}, "nearest_atom_to_that_site_now_A": 1.86, "host_atoms_well_off_their_sites": 1, "over_the_lowest_form_eV": {"r²SCAN": 0.48}}, {"form": "E", "emptiest_Nb_site_before_it_was_emptied": {"height_A": 3.92, "neighbours_A": {"Nb": [2.82, 2.84, 2.85, 2.86, 2.87, 2.87, 2.89, 2.91, 3.26, 3.27, 3.29, 3.33, 3.33, 3.33]}, "next_atom_beyond_those_A": 4.47, "Voronoi_volume_A3": 18.0}, "nearest_atom_to_that_site_now_A": 2.67, "over_the_lowest_form_eV": {"r²SCAN": 2.21}}], "main_hops": [{"hop": 1, "between_forms": ["A", "D"], "atoms_that_move_A": [["Nb", 2.12], ["Nb", 1.07], ["Nb", 0.94]], "Nb_at_the_top": {"height_A": 0.31, "neighbours_A": {"Nb": [2.56, 2.66, 2.69, 2.75, 2.76, 2.83, 3.01, 3.04, 3.16]}, "next_atom_beyond_those_A": 3.39, "Voronoi_volume_A3": 17.9, "Bader_charge_e": -0.31}, "top_over_its_two_ends_eV": {"r²SCAN": [0.48, 0.0]}, "top_over_the_lowest_form_eV": {"r²SCAN": 0.48}}, {"hop": 2, "between_forms": ["D", "A"], "atoms_that_move_A": [["Nb", 1.3]], "Nb_at_the_top": {"height_A": 0.22, "neighbours_A": {"Nb": [2.61, 2.68, 2.69, 2.7, 2.75, 2.78, 2.91, 3.06]}, "next_atom_beyond_those_A": 3.34, "Voronoi_volume_A3": 17.9, "Bader_charge_e": -0.32}, "top": "Its higher end, as no barrier was found between the two.", "top_over_its_two_ends_eV": {"r²SCAN": [0.0, 0.48]}, "top_over_the_lowest_form_eV": {"r²SCAN": 0.48}}, {"hop": 3, "between_forms": ["A", "B"], "atoms_that_move_A": [["Nb", 2.51], ["Nb", 1.08]], "Nb_at_the_top": {"height_A": 0.29, "neighbours_A": {"Nb": [2.54, 2.66, 2.76, 2.8, 2.81]}, "next_atom_beyond_those_A": 3.24, "Voronoi_volume_A3": 21.2, "Bader_charge_e": -0.02}, "top_over_its_two_ends_eV": {"r²SCAN": [0.69, 0.64]}, "top_over_the_lowest_form_eV": {"r²SCAN": 0.69}}, {"hop": 4, "between_forms": ["B", "A"], "atoms_that_move_A": [["Nb", 2.34], ["Nb", 1.82], ["Nb", 0.84]], "Nb_at_the_top": {"height_A": 0.92, "neighbours_A": {"Nb": [2.54, 2.7, 2.72, 2.86, 2.88, 3.03, 3.1, 3.32]}, "next_atom_beyond_those_A": 3.66, "Voronoi_volume_A3": 20.8, "Bader_charge_e": -0.06}, "top_over_its_two_ends_eV": {"r²SCAN": [0.66, 0.71]}, "top_over_the_lowest_form_eV": {"r²SCAN": 0.71}}], "lowest_route_along_[1-10]": {"hops_in_a_repeat": 2, "repeat_A": {"[1-10]": 4.67, "[22-1]": 0.0}, "highest_hop": 2, "migration_barrier_eV": {"r²SCAN": 0.48, "PBEsol": 0.5, "RPBE": 0.44}}, "lowest_route_along_[22-1]": {"hops_in_a_repeat": 4, "repeat_A": {"[1-10]": 0.0, "[22-1]": 9.91}, "highest_hop": 4, "migration_barrier_eV": {"r²SCAN": 0.71, "PBEsol": 0.77, "RPBE": 0.69}}}, {"defect": "the Nb interstitial", "searched": {"PET-MAD": {"starts": 183, "forms": 15, "paths": 577}, "r²SCAN": {"forms": 8, "paths": 7, "further_tops_looked_at": 49}}, "forms": [{"form": "A", "Nb_atom_farthest_off_a_site": {"height_A": 0.01, "neighbours_A": {"Nb": [2.57, 2.58, 2.65, 2.67, 2.67, 2.89, 2.89, 2.96, 2.97, 3.09, 3.12]}, "next_atom_beyond_those_A": 4.0, "Voronoi_volume_A3": 15.8, "from_the_nearest_Nb_site_A": 1.6, "Bader_charge_e": -0.31}, "host_atoms_well_off_their_sites": 3, "over_the_lowest_form_eV": {"r²SCAN": 0.0}}, {"form": "B", "Nb_atom_farthest_off_a_site": {"height_A": 0.73, "neighbours_A": {"Nb": [2.57, 2.61, 2.65, 2.67, 2.7, 2.79, 2.92, 2.98, 2.99, 3.07, 3.18]}, "next_atom_beyond_those_A": 3.99, "Voronoi_volume_A3": 15.9, "from_the_nearest_Nb_site_A": 1.58, "Bader_charge_e": -0.3}, "host_atoms_well_off_their_sites": 3, "over_the_lowest_form_eV": {"r²SCAN": 0.02}}, {"form": "C", "Nb_atom_farthest_off_a_site": {"height_A": 0.55, "neighbours_A": {"Nb": [2.53, 2.58, 2.66, 2.69, 2.78, 2.8, 2.98, 3.0, 3.15]}, "next_atom_beyond_those_A": 3.38, "Voronoi_volume_A3": 16.9, "from_the_nearest_Nb_site_A": 1.37, "Bader_charge_e": -0.28}, "host_atoms_well_off_their_sites": 3, "over_the_lowest_form_eV": {"r²SCAN": 0.06}}, {"form": "D", "Nb_atom_farthest_off_a_site": {"height_A": 0.52, "neighbours_A": {"Nb": [2.56, 2.62, 2.62, 2.66, 2.68, 2.72]}, "next_atom_beyond_those_A": 3.01, "Voronoi_volume_A3": 16.8, "from_the_nearest_Nb_site_A": 1.55, "Bader_charge_e": -0.32}, "host_atoms_well_off_their_sites": 3, "over_the_lowest_form_eV": {"r²SCAN": 0.12}}, {"form": "E", "Nb_atom_farthest_off_a_site": {"height_A": 0.25, "neighbours_A": {"Nb": [2.54, 2.57, 2.66, 2.68, 2.68, 2.69]}, "next_atom_beyond_those_A": 2.99, "Voronoi_volume_A3": 16.7, "from_the_nearest_Nb_site_A": 1.62, "Bader_charge_e": -0.32}, "host_atoms_well_off_their_sites": 3, "over_the_lowest_form_eV": {"r²SCAN": 0.27}}, {"form": "F", "Nb_atom_farthest_off_a_site": {"height_A": 0.03, "neighbours_A": {"Nb": [2.44, 2.45, 2.63, 2.65]}, "next_atom_beyond_those_A": 2.93, "Voronoi_volume_A3": 17.1, "from_the_nearest_Nb_site_A": 1.71, "Bader_charge_e": -0.38}, "host_atoms_well_off_their_sites": 3, "over_the_lowest_form_eV": {"r²SCAN": 0.46}}, {"form": "G", "Nb_atom_farthest_off_a_site": {"height_A": 1.26, "neighbours_A": {"Nb": [2.57, 2.66, 2.72, 2.77, 2.8, 2.83, 2.88, 2.91, 3.0, 3.07]}, "next_atom_beyond_those_A": 3.44, "Voronoi_volume_A3": 16.9, "from_the_nearest_Nb_site_A": 1.6, "Bader_charge_e": -0.29}, "host_atoms_well_off_their_sites": 4, "over_the_lowest_form_eV": {"r²SCAN": 0.9}}], "main_hops": [{"hop": 1, "between_forms": ["C", "D"], "atoms_that_move_A": [["Nb", 0.38]], "Nb_at_the_top": {"height_A": 1.63, "neighbours_A": {"Nb": [2.48, 2.69, 2.9, 2.92, 2.92, 2.92, 2.97, 3.13]}, "next_atom_beyond_those_A": 3.24, "Voronoi_volume_A3": 18.6, "Bader_charge_e": 0.05}, "top": "Its higher end, as no barrier was found between the two.", "top_over_its_two_ends_eV": {"r²SCAN": [0.06, 0.0]}, "top_over_the_lowest_form_eV": {"r²SCAN": 0.12}}, {"hop": 2, "between_forms": ["B", "D"], "atoms_that_move_A": [["Nb", 2.51], ["Nb", 0.84]], "Nb_at_the_top": {"height_A": 0.05, "neighbours_A": {"Nb": [2.43, 2.45, 2.63, 2.65]}, "next_atom_beyond_those_A": 2.92, "Voronoi_volume_A3": 17.1, "Bader_charge_e": -0.38}, "top_over_its_two_ends_eV": {"r²SCAN": [0.43, 0.34]}, "top_over_the_lowest_form_eV": {"r²SCAN": 0.45}}, {"hop": 3, "between_forms": ["B", "D"], "atoms_that_move_A": [["Nb", 1.83], ["Nb", 0.85]], "Nb_at_the_top": {"height_A": 0.02, "neighbours_A": {"Nb": [2.54, 2.54, 2.77, 2.79, 2.8, 2.91, 3.03, 3.06]}, "next_atom_beyond_those_A": 3.53, "Voronoi_volume_A3": 18.5, "Bader_charge_e": -0.19}, "top_over_its_two_ends_eV": {"r²SCAN": [0.45, 0.36]}, "top_over_the_lowest_form_eV": {"r²SCAN": 0.47}}, {"hop": 4, "between_forms": ["D", "C"], "atoms_that_move_A": [["Nb", 2.69], ["Nb", 2.61], ["Nb", 2.11], ["Nb", 2.1]], "Nb_at_the_top": {"height_A": 1.78, "neighbours_A": {"Nb": [2.62, 2.7, 2.74, 2.75, 2.76, 2.9, 3.0, 3.11, 3.14, 3.2]}, "next_atom_beyond_those_A": 3.58, "Voronoi_volume_A3": 18.0, "Bader_charge_e": -0.05}, "top_over_its_two_ends_eV": {"r²SCAN": [0.99, 1.05]}, "top_over_the_lowest_form_eV": {"r²SCAN": 1.1}}], "lowest_route_along_[1-10]": {"hops_in_a_repeat": 2, "repeat_A": {"[1-10]": 4.67, "[22-1]": 0.0}, "highest_hop": 3, "migration_barrier_eV": {"r²SCAN": 0.47, "PBEsol": 0.51, "RPBE": 0.49}}, "lowest_route_along_[22-1]": {"hops_in_a_repeat": 2, "repeat_A": {"[1-10]": 0.0, "[22-1]": 9.91}, "highest_hop": 4, "migration_barrier_eV": {"r²SCAN": 1.1, "PBEsol": 1.05, "RPBE": 0.99}}}], "result": {"in the perfect crystal": {"carried_in_r²SCAN_by": "the Nb vacancy", "activation_energy_eV": {"r²SCAN": 3.22, "PBEsol": 3.26, "RPBE": 3.07}}, "along [1-10]": {"carried_in_r²SCAN_by": "the Nb vacancy", "activation_energy_eV": {"r²SCAN": 1.35, "PBEsol": 1.25, "RPBE": 1.17}}, "along [22-1]": {"carried_in_r²SCAN_by": "the Nb vacancy", "activation_energy_eV": {"r²SCAN": 1.57, "PBEsol": 1.53, "RPBE": 1.42}}, "easiest_direction_less_the_perfect_crystal_eV": {"r²SCAN": -1.87, "PBEsol": -2.01, "RPBE": -1.91}, "agreement": "The methods agree on the sign. In r²SCAN, PBEsol and RPBE the activation energy is lower along the boundary. They span 0.14 eV, or 7% of the largest.", "log10_rates": {"about": "The common logarithm of (kT/h) exp(−E/kT), per second, with that activation energy as E. The prefactor is assumed, and entropies and correlation are left out, so it may be off by a few powers of ten.", "at_100_C": {"easiest direction": {"r²SCAN": -5.3, "PBEsol": -4.0, "RPBE": -2.9, "spread": 2.4}, "perfect crystal": {"r²SCAN": -30.6, "PBEsol": -31.1, "RPBE": -28.6, "spread": 2.5}}, "at_400_C": {"easiest direction": {"r²SCAN": 3.0, "PBEsol": 3.8, "RPBE": 4.4, "spread": 1.4}, "perfect crystal": {"r²SCAN": -11.0, "PBEsol": -11.3, "RPBE": -9.8, "spread": 1.5}}}}, "structures": {"of": "the Nb vacancy, at the boundary, relaxed in r²SCAN", "cell_A": [[9.3435, 0.0, 0.0], [4.6718, 9.9103, 0.0], [0.0, 0.0, 25.0882]], "boundary_at_z_A": 12.54, "symbols": "Nb Nb Nb Nb Nb Nb Nb Nb Nb Nb Nb Nb Nb Nb Nb Nb Nb Nb Nb Nb Nb Nb Nb Nb Nb Nb Nb Nb Nb Nb Nb Nb Nb Nb Nb Nb Nb Nb Nb Nb Nb Nb Nb Nb Nb Nb Nb Nb Nb Nb Nb Nb Nb Nb Nb Nb Nb Nb Nb Nb Nb Nb Nb Nb Nb Nb Nb Nb Nb Nb Nb Nb Nb Nb Nb Nb Nb Nb Nb Nb Nb Nb Nb Nb Nb Nb Nb Nb Nb Nb Nb Nb Nb Nb Nb Nb Nb Nb Nb Nb Nb Nb Nb Nb Nb Nb Nb Nb Nb Nb Nb Nb Nb Nb Nb Nb Nb Nb Nb Nb Nb Nb Nb Nb Nb Nb Nb", "lowest_form_A": [[3.33, 4.57, 0.03], [0.42, 6.76, 0.73], [2.42, 2.02, 0.93], [3.2, 9.02, 1.53], [0.56, 4.03, 1.63], [4.11, 8.99, 23.46], [1.47, 4.07, 23.56], [2.25, 6.98, 24.16], [4.25, 1.8, 24.36], [1.34, 9.52, 25.06], [8.01, 4.57, 0.03], [5.09, 6.76, 0.73], [7.09, 2.02, 0.93], [7.87, 9.02, 1.53], [5.23, 4.03, 1.63], [8.78, 8.99, 23.46], [6.14, 4.07, 23.56], [6.92, 6.98, 24.16], [8.92, 1.8, 24.36], [6.01, 9.52, 25.06], [2.91, 6.3, 2.35], [0.42, 1.33, 2.45], [0.64, 8.53, 3.12], [2.85, 3.62, 3.24], [0.56, 5.82, 3.92], [2.9, 0.84, 3.99], [2.92, 8.01, 4.67], [0.55, 3.07, 4.76], [2.88, 5.28, 5.51], [0.58, 0.29, 5.5], [0.58, 7.45, 6.28], [2.93, 2.51, 6.34], [0.57, 4.71, 7.08], [2.91, 9.66, 7.05], [0.57, 1.94, 7.86], [2.9, 6.87, 7.83], [2.89, 4.12, 8.64], [0.6, 9.12, 8.62], [2.92, 1.34, 9.43], [0.62, 6.43, 9.51], [0.51, 3.67, 10.2], [2.83, 8.6, 10.07], [0.69, 0.85, 10.97], [3.04, 5.74, 10.98], [2.51, 2.95, 11.74], [3.58, 0.35, 12.55], [1.02, 5.42, 12.55], [4.41, 3.09, 13.32], [1.02, 8.17, 12.37], [1.62, 0.92, 14.18], [3.7, 5.99, 14.0], [1.77, 3.67, 14.94], [3.86, 8.61, 14.83], [4.04, 1.44, 15.7], [1.56, 6.43, 15.54], [3.98, 4.18, 16.44], [1.64, 9.14, 16.47], [1.71, 1.95, 17.28], [3.97, 6.92, 17.14], [1.67, 4.7, 18.01], [4.06, 9.66, 18.0], [4.04, 2.52, 18.84], [1.7, 7.45, 18.74], [4.04, 5.26, 19.56], [1.76, 0.32, 19.59], [4.1, 8.02, 20.31], [1.72, 3.06, 20.42], [1.78, 5.8, 21.1], [4.1, 0.87, 21.17], [1.82, 8.57, 21.85], [4.02, 3.58, 21.97], [4.26, 6.29, 22.63], [1.76, 1.34, 22.74], [7.58, 6.3, 2.35], [5.09, 1.34, 2.45], [5.32, 8.53, 3.13], [7.52, 3.62, 3.23], [5.24, 5.83, 3.93], [7.56, 0.85, 3.97], [7.6, 8.01, 4.69], [5.23, 3.08, 4.78], [7.57, 5.28, 5.52], [5.25, 0.29, 5.52], [5.26, 7.46, 6.27], [7.6, 2.52, 6.31], [5.25, 4.72, 7.1], [7.59, 9.64, 7.1], [5.28, 1.95, 7.9], [7.61, 6.92, 7.9], [7.62, 4.19, 8.67], [5.25, 9.09, 8.59], [7.61, 1.46, 9.42], [5.28, 6.35, 9.37], [5.22, 3.65, 10.22], [7.64, 8.63, 10.24], [5.45, 0.94, 11.0], [7.8, 6.05, 11.05], [7.29, 3.18, 11.84], [4.78, 7.95, 11.59], [8.08, 0.28, 12.53], [5.76, 5.5, 12.54], [9.14, 2.88, 13.42], [6.58, 8.14, 13.37], [6.22, 0.9, 14.08], [8.4, 5.75, 14.08], [6.42, 3.64, 14.91], [8.7, 8.6, 14.91], [8.69, 1.34, 15.73], [6.27, 6.39, 15.65], [8.69, 4.12, 16.48], [6.35, 9.1, 16.46], [6.35, 1.96, 17.24], [8.67, 6.88, 17.18], [6.34, 4.71, 17.99], [8.74, 9.66, 18.01], [8.7, 2.51, 18.83], [6.38, 7.47, 18.74], [8.72, 5.25, 19.56], [6.42, 0.33, 19.59], [8.78, 8.02, 20.31], [6.38, 3.07, 20.41], [6.44, 5.8, 21.09], [8.77, 0.87, 21.17], [6.49, 8.57, 21.85], [8.69, 3.58, 21.96], [8.93, 6.29, 22.63], [6.43, 1.34, 22.74]], "top_of_the_easiest_route_A": [[3.33, 4.57, 0.03], [0.42, 6.76, 0.73], [2.42, 2.02, 0.93], [3.2, 9.02, 1.53], [0.56, 4.03, 1.63], [4.11, 8.99, 23.46], [1.47, 4.07, 23.56], [2.25, 6.98, 24.16], [4.25, 1.8, 24.36], [1.34, 9.52, 25.06], [8.01, 4.57, 0.03], [5.09, 6.76, 0.73], [7.09, 2.02, 0.93], [7.87, 9.02, 1.53], [5.23, 4.03, 1.63], [8.78, 8.99, 23.46], [6.14, 4.07, 23.56], [6.92, 6.98, 24.16], [8.92, 1.8, 24.36], [6.01, 9.52, 25.06], [2.91, 6.3, 2.35], [0.43, 1.32, 2.45], [0.64, 8.52, 3.12], [2.85, 3.61, 3.24], [0.56, 5.81, 3.92], [2.89, 0.83, 3.98], [2.92, 7.98, 4.67], [0.55, 3.05, 4.76], [2.89, 5.26, 5.51], [0.58, 0.27, 5.5], [0.58, 7.42, 6.28], [2.92, 2.49, 6.32], [0.57, 4.66, 7.11], [2.89, 9.62, 7.04], [0.59, 1.88, 7.86], [2.93, 6.84, 7.82], [2.9, 4.08, 8.62], [0.61, 9.09, 8.59], [2.94, 1.32, 9.4], [0.67, 6.39, 9.46], [0.45, 3.51, 10.26], [0.84, 0.38, 10.94], [3.13, 5.66, 10.85], [2.39, 2.86, 11.72], [0.85, 8.22, 12.11], [3.53, 0.37, 12.58], [1.28, 5.54, 12.59], [4.32, 3.16, 13.29], [3.72, 7.84, 12.33], [1.52, 0.94, 14.15], [3.87, 5.9, 14.2], [1.72, 3.7, 14.9], [3.79, 8.73, 14.96], [3.98, 1.46, 15.66], [1.56, 6.52, 15.56], [3.97, 4.22, 16.44], [1.59, 9.21, 16.52], [1.67, 2.0, 17.25], [3.96, 6.96, 17.22], [1.65, 4.75, 18.0], [4.04, 9.71, 18.0], [4.03, 2.56, 18.81], [1.68, 7.49, 18.75], [4.03, 5.28, 19.56], [1.75, 0.36, 19.59], [4.1, 8.05, 20.32], [1.71, 3.08, 20.41], [1.76, 5.82, 21.1], [4.1, 0.89, 21.17], [1.82, 8.58, 21.86], [4.02, 3.59, 21.96], [4.26, 6.3, 22.64], [1.76, 1.35, 22.74], [7.58, 6.29, 2.36], [5.09, 1.33, 2.44], [5.32, 8.52, 3.12], [7.52, 3.6, 3.23], [5.24, 5.81, 3.93], [7.56, 0.83, 3.97], [7.61, 7.98, 4.69], [5.23, 3.06, 4.76], [7.57, 5.24, 5.53], [5.25, 0.28, 5.49], [5.27, 7.41, 6.29], [7.6, 2.49, 6.31], [5.27, 4.69, 7.1], [7.62, 9.6, 7.09], [5.26, 1.92, 7.84], [7.64, 6.85, 7.93], [7.61, 4.13, 8.67], [5.31, 9.05, 8.52], [7.63, 1.43, 9.41], [5.37, 6.44, 9.52], [5.16, 3.62, 10.16], [7.74, 8.55, 10.26], [5.44, 0.89, 10.95], [8.01, 5.88, 11.06], [7.03, 3.17, 11.86], [2.98, 8.65, 9.96], [8.16, 0.59, 12.46], [5.85, 5.65, 12.47], [9.05, 3.18, 13.33], [6.28, 8.21, 13.26], [6.14, 0.86, 14.08], [8.45, 5.92, 14.04], [6.38, 3.7, 14.88], [8.6, 8.64, 14.87], [8.64, 1.48, 15.68], [6.27, 6.47, 15.64], [8.66, 4.18, 16.43], [6.31, 9.17, 16.46], [6.33, 2.0, 17.23], [8.64, 6.93, 17.16], [6.33, 4.74, 17.98], [8.7, 9.72, 18.0], [8.7, 2.55, 18.82], [6.36, 7.51, 18.76], [8.71, 5.27, 19.56], [6.42, 0.36, 19.6], [8.77, 8.04, 20.31], [6.38, 3.09, 20.41], [6.44, 5.82, 21.1], [8.77, 0.89, 21.17], [6.5, 8.58, 21.85], [8.69, 3.59, 21.97], [8.93, 6.3, 22.64], [6.43, 1.35, 22.73]]}, "notes_on_the_results": {"doubts": ["For the Nb interstitial, at the boundary: in this narrow cell it can travel through its periodic image, by a closed row of displaced atoms or by leaving a part of itself behind, which is no lone defect's route. Such forms, and the hops whose proposed paths do so, were set aside. ", "For the Nb interstitial, at the boundary: in its lowest form the two sides have sheared by 0.4 Å, which one defect couldn't do to a wide boundary, so its energy depends on the cell's coverage.", "For the Nb interstitial, at the boundary: its highest hop along [22-1] moves 4 atoms at once, by 9.5 Å in all, in a cell only 9.3 Å wide, so its barrier may depend on that width."]}, "run_times": ["search for forms and paths on the learned potential PET-MAD, 4 runs (127 to 129 atoms): 43 to 2,095 s each on 16 vCPUs (AMD EPYC, AMD EPYC 9755, Intel Xeon).", "r²SCAN relaxations of forms, paths and saddles in the DFT code, 56 runs (127 to 129 atoms): 219 to 5,138 s each on 8 vCPUs (AMD EPYC, AMD EPYC 9755, Intel Xeon).", "search for forms and paths on the learned potential PET-MAD, 30 runs (127 to 129 atoms): 2 to 3,168 s each on 8 vCPUs (AMD EPYC, AMD EPYC 9755, Intel Xeon).", "r²SCAN single point, with a search for lower electronic states, in the DFT code, 25 runs (127 to 129 atoms): 26 to 50 s each on one H100.", "PBEsol stresses of the perfect crystal, for its lattice, in the DFT code (1 atoms): 9 s on 16 vCPUs (AMD EPYC).", "PBEsol single point, with a search for lower electronic states, in the DFT code, 17 runs (127 to 129 atoms): 12 to 33 s each on one H100.", "RPBE stresses of the perfect crystal, for its lattice, in the DFT code (1 atoms): 7 s on 16 vCPUs (AMD EPYC).", "RPBE single point, with a search for lower electronic states, in the DFT code, 17 runs (127 to 129 atoms): 15 to 32 s each on one H100.", "r²SCAN relaxations of forms, paths and saddles in the DFT code, 3 runs (129 atoms): 9 to 33 s each on one H100.", "force constants on the learned potential PET-MAD, from which DFT's optimiser starts, 2 runs (129 atoms): 46 to 48 s each on 8 vCPUs (AMD EPYC 9755)."]}